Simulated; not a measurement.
{"material": "amorphous Si₉₅N₅ at 2.368 g/cm³", "nominal_atomic_percent": {"N": 5.0, "Si": 95.0}, "how_its_cells_were_made": "Learned potentials (NEPs) cooled 6 melts of about 99 atoms (starting temperature 1900 to 2200 K) at 3.3 to 57 K/ps, at the stated density. Of several coolings of each, the amorphous one of lowest energy was annealed by the learned potential PET-MAD. The amorphous ones were 6 from NEP89. VASP, in r²SCAN+rVV10 without spin, then relaxed each glass's atoms at 0 K. Springs hindered gas molecules from forming while it was hot. The density is an input. So fast a quench leaves far more dangling bonds than a real film has, and the composition may really crystallise or unmix.", "cell": "Number 4 of 6. One cell's values scatter about the glass's.", "atoms_in_the_cell": {"N": 6, "Si": 95}, "structure": {"method": "A learned potential's quench, last relaxed in r²SCAN+rVV10 by our DFT code.", "cubic_cell_side_angstrom": 12.45, "positions_angstrom": {"N": [[6.97, 0.05, 1.05], [2.47, 5.83, 7.46], [2.33, 11.11, 5.67], [11.4, 3.63, 9.59], [2.99, 8.68, 7.04], [7.43, 0.45, 7.16]], "Si": [[9.6, 5.63, 11.61], [1.69, 8.41, 3.81], [4.6, 6.65, 4.89], [3.08, 3.71, 11.69], [1.98, 8.64, 1.46], [9.49, 10.82, 4.9], [6.22, 9.96, 6.5], [6.54, 7.09, 1.47], [7.58, 11.76, 5.82], [7.28, 9.78, 11.15], [3.0, 12.17, 4.41], [10.05, 12.28, 3.01], [1.39, 5.28, 6.16], [8.33, 5.43, 1.11], [10.34, 7.86, 2.77], [8.08, 3.06, 1.29], [8.72, 12.31, 1.06], [8.82, 7.46, 5.87], [5.11, 9.0, 4.67], [8.63, 8.86, 4.0], [6.45, 1.66, 0.44], [10.69, 11.28, 10.75], [8.46, 9.07, 9.23], [3.24, 0.43, 0.73], [6.23, 11.55, 2.33], [4.75, 1.08, 5.23], [6.69, 0.53, 4.08], [9.23, 10.35, 12.32], [5.51, 6.83, 8.49], [0.79, 3.19, 0.03], [9.07, 5.34, 4.79], [4.32, 7.82, 10.26], [2.91, 9.48, 5.47], [4.3, 2.47, 0.84], [5.68, 0.77, 7.41], [2.04, 11.54, 9.85], [11.9, 8.51, 4.31], [12.16, 4.14, 2.06], [11.6, 6.82, 12.14], [0.25, 10.03, 0.84], [8.66, 5.08, 8.28], [1.83, 5.18, 2.25], [6.3, 4.63, 8.13], [1.25, 0.89, 3.3], [6.65, 9.17, 2.83], [1.44, 3.02, 5.64], [3.87, 9.71, 0.62], [10.54, 1.05, 11.32], [3.03, 9.53, 8.68], [1.44, 6.62, 0.4], [9.93, 10.88, 8.58], [2.3, 6.27, 4.25], [5.49, 5.53, 2.9], [0.73, 8.85, 9.37], [3.14, 2.9, 9.45], [10.53, 1.81, 6.65], [3.93, 11.35, 2.34], [10.15, 5.53, 2.66], [11.73, 10.81, 4.54], [4.99, 11.04, 8.2], [12.21, 11.82, 2.24], [0.45, 1.3, 7.0], [12.31, 5.0, 9.01], [2.19, 5.01, 8.99], [12.33, 2.69, 3.86], [11.9, 9.87, 7.66], [8.01, 2.42, 3.58], [8.78, 1.72, 10.02], [7.22, 8.16, 7.5], [3.74, 3.14, 4.92], [9.68, 3.87, 9.99], [3.79, 11.45, 11.41], [0.36, 10.47, 11.02], [0.68, 11.47, 6.26], [3.77, 3.89, 2.62], [6.57, 1.34, 10.59], [11.74, 5.72, 6.87], [3.63, 7.05, 7.11], [8.97, 0.6, 7.99], [10.07, 1.85, 0.99], [10.02, 4.19, 6.56], [11.09, 7.94, 6.44], [5.63, 8.4, 12.15], [10.2, 1.78, 4.31], [2.88, 6.04, 11.02], [12.24, 2.38, 10.5], [1.46, 1.3, 9.16], [11.75, 7.05, 9.86], [9.39, 6.96, 9.63], [5.91, 11.51, 10.33], [7.02, 4.39, 4.29], [5.4, 4.59, 5.92], [5.41, 2.56, 8.95], [10.75, 8.77, 0.71], [1.05, 1.07, 0.99]]}}, "density": {"method": "It's an input.", "g_per_cm3": 2.37}, "pressure": {"method": "The static pressure at that density, in r²SCAN+rVV10 by our DFT code.", "known_error": "It was within 1.5 GPa of VASP's in 19 films. It depends on the quench, and isn't a prediction of a deposited film's stress.", "gpa": 0.2}, "thermal_conductivity": {"method": "Calculated by the harmonic theory of Allen and Feldman, in r²SCAN+rVV10 without spin, by our plane-wave PAW DFT code. That relaxed the cell's atoms again at its volume, to 0.003 eV/Å, and found its force constants by perturbation theory, at 500 eV and the k-point (¼, ¼, ¼). They were interpolated to 4×4×4 wavevectors. The long-ranged forces of the Born charges are left out in this cell, where the filled and empty levels at that k-point, which may be a defect's, lie within 0.5 eV, and the levels there are smeared by 0.05 eV. A mode's diffusivity sums its couplings to the others by the heat flux, and we gave that sum's delta function a Gaussian's standard deviation of 1.1 meV, which is four spacings of the lower half of the modes. The modes have Bose–Einstein statistics, and the structure is frozen at every temperature. Anharmonicity, the long free paths of sound waves, any electrons' heat and a film's interfaces are left out.", "known_error": "It failed its check, and can read far too low. For 17 films of silicon nitride, silicon and carbon at room temperature, it gave a median 0.7 of the measured value, and 0.4 to 1.0 for eight in ten. It told them apart no better than one constant does. Hydrogenated silicon came out at a third of the measured value, and a bulk diamond-like carbon at under a tenth. Three carbon films read 0.8 to 1.5 at room temperature, and 0.4 to 0.9 at 100 K.", "cautions": ["Some of these results are doubtful; see the notes after them."], "at_300_k_w_per_m_k": 0.838, "along_x_y_and_z_at_300_k_w_per_m_k": [0.872, 0.863, 0.779], "by_temperature_w_per_m_k": {"100 K": 0.49, "150 K": 0.654, "200 K": 0.748, "250 K": 0.804, "300 K": 0.838, "400 K": 0.876, "500 K": 0.895, "600 K": 0.906}, "notes_on_the_results": {"cautions": ["In this cell, halving or doubling the Gaussian changes the value at 300 K by 12%.", "In this cell, halving or doubling the Gaussian changes the value at 100 K by 19%."]}}, "run_times": ["r²SCAN+rVV10 relaxation, perturbation theory and Allen–Feldman sums in our DFT code (101 atoms): 1,410 s on 16 vCPUs (AMD EPYC)."]}